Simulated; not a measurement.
{"formula": "CsNaTe", "space_group": "P4/nmm", "property": "point defect", "of": {"defect": "I on Te's site"}, "method": {"name": "DD-RSH-CAM supercell at one k-point, with the atoms held where r²SCAN+rVV10 left them after a search in PBEsol, and corrected for its size", "program": "VASP 6.6.1, with our DFT code for the band gap and the permittivities, and pydefect 0.10.1 for the correction", "known_error": "Seventeen donors' levels were 0.19 eV from measured ones on average, but the six deeper than 0.1 eV were 0.4 off and the worst 1.7."}, "notes": ["Charges from +1 to −1 were calculated, in a supercell of 48 atoms whose images lie 13.6 Å apart. There, at one mean-value k-point, away from Γ, VASP relaxed nine defect structures with PBEsol, and then, with r²SCAN+rVV10, the best at each charge that the defect held. A relaxation stops, often at its first step in the second functional, once it is predicted to gain under 4 meV more in the first or 8 meV in the second, and that gain is counted. One that runs out of steps may have up to 50 meV left. The size correction (after Kumagai and Oba) uses a static permittivity of 7.3 to 7.6 by axis.", "Only the nearest neighbours are listed, so longer bonds may be left out.", "A shallow level's depth isn't the hybrid's own, since the model takes its mass and permittivity from the study in r²SCAN.", "The remaining notes are on the crystal's structure and ground state.", "The gap in r²SCAN+rVV10 is typically 20 to 30% too narrow, by our tests.", "With spin–orbit coupling a gap in r²SCAN+rVV10 is usually too narrow, so it needn't be nearer the real one than the gap without."], "caution": "Some of these results are doubtful; see the notes after them.", "structure": {"origin_choice": 2, "cell": {"a": 5.278, "c": 8.508}, "sites": [["Cs", "2c", 0.25, 0.25, 0.3449], ["Na", "2a", 0.75, 0.25, 0], ["Te", "2c", 0.25, 0.25, 0.7998]], "relaxed_in": "r²SCAN+rVV10", "starting_structure": "a calculated one from the Materials Project"}, "values": {"host_band_gap_eV": 3.82, "stable_charges": [1, 0], "transition_levels": [{"charges": "+1/0", "above_valence_band_eV": 3.76, "below_conduction_band_eV": 0.06, "kind": "shallow donor"}]}, "ground_state": {"method": "r²SCAN+rVV10", "program": "our DFT code", "energy_above_hull_meV_per_atom": 0, "magnetic_order": "none"}, "notes_on_the_results": {"notes": ["VASP then ran DD-RSH-CAM on two of the defect's structures and on the perfect cell, with the atoms held. Those are the states that were stable in r²SCAN or might become so, and the hybrid hasn't tested any other charge. The valence-band top is the perfect cell's highest level, moved by r²SCAN's step from its k-point to the true top, and the gap of 3.8 eV is DD-RSH-CAM's by our DFT code. These values leave out spin–orbit coupling, which narrows the ground state's gap by 0.25 eV. DD-RSH-CAM's share of exact exchange falls from 100% at short range to 25% at long range, which is the inverse of the crystal's electronic permittivity, and is half way between at 0.4 Å.", "As the Fermi level rises through the gap, the defect's charge goes from +1 to 0. (+1/0) is shallow: no deeper state of its electron was found, and a hydrogen-like model with a calculated band mass of 0.25 free-electron masses binds it by roughly 0.061 eV. No negative state was found to be stable in the gap.", "Counting from the valence-band top, the study from r²SCAN+rVV10's energies, in HSE06's gap of 2.9 eV, has (+1/0) shallow, about 0.061 eV from the conduction-band bottom by a hydrogen-like model.", "At a charge of +1, it has 4 Na at 3.29 Å and 5 Cs at 4.04 to 4.07 Å, where Te had 4 Na at 3.14 Å and 5 Cs at 3.87 to 3.93 Å.", "In DD-RSH-CAM some of the charge is in a band at a charge of 0, so that state is left out.", "At a charge of −1 the extra electrons spread widely from each of the search's usual starting structures that settled in PBEsol, whose conduction band lies too low. So three distorted starting structures were relaxed again at a k-point where that band lies 0.47 eV higher. None gave a settled structure with those electrons localised in the gap. A DX centre isn't ruled out.", "These further numbers aren't settled. A state at a charge of 0 isn't counted, since some of the charge is in a band. If it is counted, then by DD-RSH-CAM's own states, at +1 and 0, (+1/0) lies 0.22 eV below the conduction-band bottom. The energy of so spread an electron depends on the cell. At its one k-point, the perfect crystal's lowest empty level lies 0.45 eV above the conduction-band bottom, and the electron gains up to 0.36 eV by exchange with itself.", "The remaining notes are on the crystal's structure and ground state.", "Learned potentials relaxed some other structures of this formula and put them higher, and DFT didn't calculate them, so one may still be lower."]}, "run_times": {"this_property": ["Our DFT code, r²SCAN DFPT permittivity and Born charges with their ground state (6 atoms, 64 k-points, further k-points of its own for the field's response): 21 s on 4 vCPUs (AMD EPYC).", "Our DFT code, RPA@r²SCAN dielectric matrix at one q-point with its ground state (6 atoms, 4 k-points, 989 empty bands, 150 eV screening cutoff): 14 s on 16 vCPUs (AMD EPYC).", "Our DFT code, DD-RSH-CAM single point (6 atoms, 75 k-points): 18 s on 16 vCPUs (AMD EPYC).", "Our DFT code, DD-RSH-CAM's screened stand-in single point with band energies (6 atoms, 75 k-points, bands at 2 k-points): 43 s on 16 vCPUs (Intel Xeon).", "Our DFT code, r²SCAN single point, 2 runs (6 atoms): 7 s (36 k-points) and 8 s (150 k-points) on 4 vCPUs (AMD EPYC).", "Our DFT code, r²SCAN single point with band energies, 2 runs (6 atoms, 36 k-points): 8 s (bands at 12 k-points) and 12 s (bands at 46 k-points) on 4 vCPUs (AMD EPYC).", "Our DFT code, HSE06 single point with band energies (6 atoms, 75 k-points, bands at 2 k-points): 43 s on 16 vCPUs (Intel Xeon).", "Our DFT code, r²SCAN single point with band energies (6 atoms, 72 k-points, bands at 4 k-points): 13 s on 4 vCPUs (Intel Xeon).", "Our DFT code, r²SCAN DFPT Γ-point phonons, permittivity and Born charges with their ground state (6 atoms, 64 k-points, further k-points of its own for the field's response): 15 s on 16 vCPUs (AMD EPYC).", "pydefect, finite-size charge corrections, 9 runs: 2 to 4 s each on 4 vCPUs, summing to 32 s.", "Its runs, timed or not, include those on the perfect crystal, and the semilocal search for the defect's structures."]}}